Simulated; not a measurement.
{"formula": "Sc3Cu4Si4", "space_group": "Immm", "property": "Bader charges", "method": {"name": "r²SCAN, with Bader's analysis of the density", "program": "our DFT code", "known_error": "In our tests on over 100 crystals, our DFT code's and VASP's mean charges of an element differed by 0.01 e in the median, and by about 0.3 e at most, in perchlorates, where our DFT code's match a calculation with all the electrons."}, "notes": ["Sites are numbered by element in the order of the structure's list, and are given only where an element's atoms differ by 0.05 e or more.", "A Bader charge is not an oxidation state: in a salt it's usually smaller, and in an alloy it also counts how the atoms share the space.", "Our own script averages the atoms' charges, and gives any maximum of the density on a bond between two like atoms of a non-metal or metalloid to those atoms.", "Electrons between the atoms, as in an electride, count as an atom's unless the density has a maximum there.", "The remaining notes are on the crystal's structure and ground state.", "A crystal with this formula and space group has been made, but this one began from another, predicted structure, and needn't have the same arrangement of atoms."], "values": {"mean_charges_e": {"Sc": 1.61, "Cu": -0.62, "Si": -0.59}, "charges_of_unlike_sites_e": {"Cu1": -0.33, "Cu2": -0.91, "Si1": -0.67, "Si2": -0.5}, "mean_basin_volumes_Å3": {"Sc": 11.2, "Cu": 15.6, "Si": 18.5}}, "structure": {"cell": {"a": 3.687, "b": 3.9, "c": 23.657}, "sites": [["Sc", "2a", 0, 0, 0], ["Sc", "4j", 0.5, 0, 0.3521], ["Cu", "4i", 0, 0, 0.2523], ["Cu", "4j", 0.5, 0, 0.0952], ["Si", "4i", 0, 0, 0.4511], ["Si", "4j", 0.5, 0, 0.1902]], "relaxed_in": "r²SCAN", "starting_structure": "a calculated one from the Alexandria database"}, "ground_state": {"method": "r²SCAN", "program": "our DFT code", "energy_above_hull_meV_per_atom": 70, "magnetic_order": "none"}, "notes_on_the_results": {"notes": ["The remaining notes are on the crystal's structure and ground state.", "The crystal lies 70 meV per atom above another structure of this formula, one from the Materials Project in space group Immm too but with its atoms arranged differently."]}, "run_times": {"this_property": ["Our DFT code, r²SCAN single point with Bader charges (11 atoms, 640 k-points): 27 s on 16 vCPUs (Intel Xeon)."]}}